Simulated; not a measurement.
{"guest": "Ni", "face": "Rh(211)", "about": "Ni in place of Rh, from the face inwards. That bears on whether it gathers at the face of a growing film of Rh, or is buried in it. The face was cut from the crystal with a = 3.81 Å. It has (111) terraces three atoms wide, between (100) steps. In r²SCAN+rVV10 a thinner clean slab has a lower magnetic state, which isn't used.", "method": "Plane-wave PAW DFT in VASP 6.6.1, with its usual datasets at 450 eV. rev-vdW-DF2 made the structures, from the proposals of the learned potential PET-MAD. RPBE, BEEF-vdW and r²SCAN+rVV10 are single points on those, with all lengths scaled to each one's own lattice. The face is an ideal one, in a small cell with no other defect, and energies are electronic unless they say otherwise. The slab is Rh56, 10.0 Å thick with its lowest 16 atoms held, in a cell of 0.71 nm² by 23.6 Å. Its k-mesh is 3×3 for structures and 4×4 shifted for energies, which are extrapolated from a Gaussian smearing of 0.2 eV, and have a dipole correction. The slab's runs have no spin, and each state was tested for a magnet from one start in rev-vdW-DF2. Against rev-vdW-DF2's, lengths are +1.2% in RPBE, +1.2% in BEEF-vdW, -0.3% in r²SCAN+rVV10. The guest is counted from ferromagnetic solid Ni, and the atom that it replaces from solid Rh.", "search": "One Rh atom was replaced in each of 4 of its planes. At each site, PET-MAD relaxed 32 starts up to 1.5 Å off the site, and DFT the lowest one or two that stayed within 2.4 Å of it and left the other atoms on theirs. Any structure in which whole planes of the film had slid was set aside, even if lower, since these values are for the unfaulted film. The guest may be lower between the atoms, on top of the face, or where a neighbour has filled the site, none of which is sought here, and nor is any barrier.", "known_errors": ["Our check against measurements, mostly quoted ones, had only lone atoms in pure metals, with no halogen and only two on a lattice site. It added the interstitials' zero-point energies. For the deepest H's energy against the enthalpy of solution in the bulk, in 14 cases (H), rev-vdW-DF2 was off by a mean 0.11 eV (24% of their mean size), and by 21% in the changes between them, which met our mark. The first figure is 42% in RPBE, 52% in BEEF-vdW and 23% in r²SCAN+rVV10. For the face's state against the deepest, beside the enthalpy of segregation, in 15 cases (C, S, Si and H), rev-vdW-DF2 was off by a mean 0.29 eV (23% of their mean size), and by 56% in the changes between them, which missed our mark. The first figure is 25% in RPBE, 25% in BEEF-vdW and 30% in r²SCAN+rVV10. Those on a lattice site were off by 0.70 eV (50%) and 0.75 eV (79%), against measurements that we had marked beforehand as weak.", "In random samples, the differences between a case's states and tops moved by a mean 0.01 eV (1% of their mean size) and at most 0.10 eV, in 174 cases, with two more k-points each way in rev-vdW-DF2. Lone atoms' formation energies then moved by a mean 0.01 eV (1% of their mean size) and at most 0.14 eV, in 171 cases. The Bader charges' grid wasn't tested.", "Our DFT code, a second code with its own datasets, differed on the energies between states and tops by a mean 0.02 eV (1% of their mean size) and at most 0.14 eV, in 122 cases, and in r²SCAN+rVV10 by a mean 0.02 eV (1% of their mean size) and at most 0.15 eV, in 122 cases. It didn't repeat the formation energies.", "On lattice sites, a larger slab moved those differences in rev-vdW-DF2 by a mean 0.11 eV (13% of their mean size) and at most 0.53 eV, in 18 cases, and the formation energies by a mean 0.09 eV (5% of their mean size) and at most 0.59 eV, in 20 cases.", "Between the atoms, a larger slab moved those differences in rev-vdW-DF2 by a mean 0.08 eV (4% of their mean size) and at most 0.37 eV, in 9 cases, and the formation energies by a mean 0.05 eV (4% of their mean size) and at most 0.20 eV, in 9 cases.", "With three times the starts, on the same potential, 1 of 119 states and 1 of 15 tops were new or over 0.05 eV lower."], "sites": [{"site_under_the_outermost_atoms_Å": 0.0, "the_guest_lies": "in the site", "formation_energy_eV": {"rev-vdW-DF2": -0.14, "RPBE": -0.09, "BEEF-vdW": -0.09, "r²SCAN+rVV10": -0.03, "range": "0.11 eV, of values near zero", "signs": "too near zero to tell"}, "energy_over_that_at_4.5_Å_eV": {"rev-vdW-DF2": -0.36, "RPBE": -0.28, "BEEF-vdW": -0.3, "r²SCAN+rVV10": -0.32, "range": "0.08 eV, 25% of their mean size", "signs": "agree"}, "in_rev-vdW-DF2": {"move_off_the_site_Å": 0.13, "height_over_the_clean_face's_outermost_atoms_Å": -0.12, "nearest_neighbours_Å": {"Rh": [2.51, 2.51, 2.57, 2.57, 2.62, 2.69, 2.69]}, "bader_charge_e": 0.11, "largest_move_of_a_film_atom_Å": 0.02, "it_and_its_neighbours_Å": "Ni 0.00 0.00 -0.12; Rh -0.76 -1.11 -2.24; Rh 0.93 0.97 -2.24; Rh -2.48 0.29 -0.72; Rh -0.78 2.37 -0.72; Rh 1.77 -1.45 -1.39; Rh -1.67 -2.10 -0.01; Rh 1.73 2.05 -0.01"}}, {"site_under_the_outermost_atoms_Å": 0.7, "the_guest_lies": "in the site", "formation_energy_eV": {"rev-vdW-DF2": 0.04, "RPBE": 0.05, "BEEF-vdW": 0.05, "r²SCAN+rVV10": 0.14, "range": "0.10 eV, of values near zero", "signs": "agree"}, "energy_over_that_at_4.5_Å_eV": {"rev-vdW-DF2": -0.18, "RPBE": -0.14, "BEEF-vdW": -0.16, "r²SCAN+rVV10": -0.15, "range": "0.04 eV, 25% of their mean size", "signs": "agree"}, "in_rev-vdW-DF2": {"move_off_the_site_Å": 0.06, "height_over_the_clean_face's_outermost_atoms_Å": -0.78, "nearest_neighbours_Å": {"Rh": [2.59, 2.59, 2.59, 2.59, 2.62, 2.62, 2.66, 2.68, 2.68]}, "bader_charge_e": 0.15, "largest_move_of_a_film_atom_Å": 0.08, "it_and_its_neighbours_Å": "Ni 0.00 0.00 -0.78; Rh 0.81 -2.34 -0.03; Rh 2.46 -0.32 -0.03; Rh -0.84 -1.04 -3.00; Rh 0.85 1.03 -3.00; Rh -0.83 2.40 -1.40; Rh -2.52 0.33 -1.40; Rh 1.71 -1.40 -2.25; Rh -1.69 -2.09 -0.73; Rh 1.71 2.07 -0.73"}}, {"site_under_the_outermost_atoms_Å": 2.2, "the_guest_lies": "in the site", "formation_energy_eV": {"rev-vdW-DF2": 0.06, "RPBE": 0.05, "BEEF-vdW": 0.06, "r²SCAN+rVV10": 0.11, "range": "0.06 eV, of values near zero", "signs": "agree"}, "energy_over_that_at_4.5_Å_eV": {"rev-vdW-DF2": -0.16, "RPBE": -0.14, "BEEF-vdW": -0.14, "r²SCAN+rVV10": -0.18, "range": "0.04 eV, 26% of their mean size", "signs": "agree"}, "in_rev-vdW-DF2": {"move_off_the_site_Å": 0.05, "height_over_the_clean_face's_outermost_atoms_Å": -2.29, "nearest_neighbours_Å": {"Rh": [2.59, 2.59, 2.61, 2.62, 2.62, 2.67, 2.69, 2.69, 2.69, 2.69, 2.7, 2.7]}, "bader_charge_e": 0.2, "largest_move_of_a_film_atom_Å": 0.07, "it_and_its_neighbours_Å": "Ni 0.00 0.00 -2.29; Rh 0.79 1.07 -0.06; Rh -0.89 -0.99 -0.06; Rh 1.68 -1.37 -3.75; Rh -0.86 -1.04 -4.54; Rh 0.84 1.05 -4.54; Rh -1.69 1.38 -0.76; Rh 1.69 2.09 -2.25; Rh -1.70 -2.08 -2.25; Rh -0.87 2.44 -3.01; Rh -2.57 0.36 -3.01; Rh 2.53 -0.33 -1.40; Rh 0.83 -2.41 -1.40"}}, {"site_under_the_outermost_atoms_Å": 4.5, "the_guest_lies": "in the site", "formation_energy_eV": {"rev-vdW-DF2": 0.22, "RPBE": 0.19, "BEEF-vdW": 0.21, "r²SCAN+rVV10": 0.29, "range": "0.10 eV, 44% of their mean size", "signs": "agree"}, "in_rev-vdW-DF2": {"move_off_the_site_Å": 0.01, "height_over_the_clean_face's_outermost_atoms_Å": -4.56, "nearest_neighbours_Å": {"Rh": [2.65, 2.65, 2.66, 2.66, 2.66, 2.66, 2.66, 2.67, 2.67, 2.69, 2.69, 2.69]}, "bader_charge_e": 0.17, "largest_move_of_a_film_atom_Å": 0.04, "it_and_its_neighbours_Å": "Ni 0.00 0.00 -4.56; Rh -0.85 -1.03 -2.27; Rh 0.84 1.04 -2.27; Rh -0.83 -1.05 -6.86; Rh 0.86 1.02 -6.86; Rh 1.70 -1.39 -6.07; Rh -2.53 0.34 -5.31; Rh -0.84 2.41 -5.31; Rh 2.53 -0.34 -3.77; Rh 0.83 -2.41 -3.77; Rh -1.71 1.40 -3.02; Rh -1.71 -2.08 -4.56; Rh 1.70 2.09 -4.56"}}], "run_times": ["rev-vdW-DF2 single points on a crystal at several volumes in VASP, 2 runs (1 atoms): 356 to 361 s each on 16 vCPUs (AMD EPYC).", "RPBE single points on a crystal at several volumes in VASP, 2 runs (1 atoms): 28 to 41 s each on 16 vCPUs (AMD EPYC, Intel Xeon).", "BEEF-vdW single points on a crystal at several volumes in VASP, 2 runs (1 atoms): 242 to 380 s each on 16 vCPUs (AMD EPYC, Intel Xeon).", "r²SCAN+rVV10 single points on a crystal at several volumes in VASP, 2 runs (1 atoms): 82 to 106 s each on 16 vCPUs (AMD EPYC).", "a search with the learned potential PET-MAD, 5 runs (56 atoms): 38 to 77 s each on 16 vCPUs (AMD EPYC, Intel Xeon).", "rev-vdW-DF2 relaxation of a slab in VASP, with the learned potential PET-MAD choosing the steps, 6 runs (56 atoms): 1,127 to 2,101 s each on 16 vCPUs (AMD EPYC).", "rev-vdW-DF2 single point on a slab in VASP, with Bader's charges by critic2, 5 runs (56 atoms): 820 to 1,589 s each on 16 vCPUs (AMD EPYC, Intel Xeon).", "RPBE, BEEF-vdW and r²SCAN+rVV10 single points on a slab in VASP, 5 runs (56 atoms): 3,254 to 5,891 s each on 16 vCPUs (AMD EPYC).", "rev-vdW-DF2 test for spin in VASP, 5 runs (56 atoms): 4,342 to 15,161 s each on 16 vCPUs (AMD EPYC, Intel Xeon)."]}